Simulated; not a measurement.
{"formula": "TlErS2", "space_group": "R-3m", "property": "surface energy and band edges", "of": {"face": "(1 0 -1 10)", "termination": "S, with TlEr at 0.61 Å beneath it as cut"}, "method": {"name": "r²SCAN+rVV10 on a slab, with HSE06 for the band edges that are marked so", "program": "our DFT code", "known_error": "In our tests on ten faces, ionisation energies were on average 0.4 eV off in HSE06 and 0.8 in r²SCAN, and up to 1.1 and 1.7 too low (MgO), and seven faces' affinities 0.3 and 0.4 eV off on average, and up to 0.9 and 1.2; the surface energy is untested."}, "notes": ["The cut breaks 14.9 Tl–S (3.20 Å) and 3.7 Er–S (2.71 Å) bonds per nm², for the two new faces together.", "The band edges leave out the 4f levels of Er, which may really lie in the gap and set the ionisation energy or the affinity.", "The slab is bare and stoichiometric. A learned potential (PET-OMat) chose its cut and starting positions, from which r²SCAN+rVV10 relaxed it, with its middle held. A reconstruction may have been missed.", "The remaining notes are on the crystal's structure and ground state.", "Er is calculated as trivalent, with its 4f electrons held in the core, so their moment and levels are left out. Its PAW file is pslibrary's, regenerated with an added f projector that was set by agreement with VASP.", "The gap in r²SCAN+rVV10 is typically 20 to 30% too narrow, by our tests.", "With spin–orbit coupling a gap in r²SCAN+rVV10 is usually too narrow, so it needn't be nearer the real one than the gap without.", "The ground state's values with spin–orbit coupling are our DFT code's without it, plus the changes that VASP finds in r²SCAN, since our DFT code can't add it with our PAW files that hold 4f electrons in the core."], "caution": "The crystal's structure or ground state is in some doubt; see the notes after the results.", "values": {"surface_energy_J_per_m2": 0.56, "ionisation_energy_eV": 4.78, "electron_affinity_eV": 3.18, "ionisation_energy_hse06_eV": 4.91, "electron_affinity_hse06_eV": 2.99, "gap_at_face_eV": 1.59, "tensile_surface_stress_averaged_over_directions_N_per_m": 0.3, "outer_atoms_move_out_from_slab_middle_A": {"S": -0.09}}, "structure": {"cell": {"a": 3.945, "c": 22.391}, "sites": [["Tl", "3a", 0, 0, 0], ["Er", "3b", 0, 0, 0.5], ["S", "6c", 0, 0, 0.2326]], "relaxed_in": "r²SCAN+rVV10", "starting_structure": "a measured one from the Crystallography Open Database", "slab": {"atoms": 40, "thickness_A": 18.7, "surface_cell": {"a": 3.94, "b": 13.62, "gamma": 90.0}}}, "ground_state": {"method": "r²SCAN+rVV10", "program": "our DFT code", "energy_above_hull_meV_per_atom": 0, "magnetic_order_without_4f_moments": "none"}, "notes_on_the_results": {"notes": ["The values leave out spin–orbit coupling, which takes the crystal's gap from 1.59 to 1.47 eV, and can move both band edges.", "The remaining notes are on the crystal's structure and ground state.", "The ground state's band edges weren't searched for again with spin–orbit coupling, so its gap with that may be too wide."]}, "run_times": {"this_property": ["The learned potential PET-OMat, first guess at the structure, which DFT may not use (4 atoms): 7 s on 4 vCPUs (Intel Xeon).", "The learned potential PET-OMat, screening and relaxations of candidate slabs, 3 runs (at most 128 atoms): from 24 s (1 face) to 2.5 min (13 faces) on 16 vCPUs (AMD EPYC), summing to 3.5 min.", "Our DFT code, r²SCAN+rVV10 relaxation in a fixed cell, 6 runs (cell with vacuum): from 9 s (16 atoms, 15 k-points, 5 steps) to 39 s (40 atoms, 10 k-points, 6 steps) on 16 vCPUs (AMD EPYC), summing to 2.1 min.", "Our DFT code, r²SCAN+rVV10 single point, 7 runs: from 10 s (4 atoms, 162 k-points) to 45 s (28 atoms, 4 k-points, cell with vacuum) on 4 vCPUs (AMD EPYC), summing to 2.6 min.", "Our DFT code, r²SCAN+rVV10 single point, 5 runs (cell with vacuum): from 10 s (28 atoms, 18 k-points) to 22 s (40 atoms, 12 k-points) on 16 vCPUs (AMD EPYC), summing to 68 s.", "Our DFT code, r²SCAN+rVV10 single point with band energies, 3 runs (cell with vacuum): from 18 s (24 atoms, 18 k-points, bands at 26 k-points) to 44 s (40 atoms, 12 k-points, bands at 21 k-points) on 16 vCPUs (AMD EPYC), summing to 85 s.", "Our DFT code, r²SCAN+rVV10 single point with band energies, 2 runs (4 atoms, bands at 1 k-point): 7 s (100 k-points) and 7 s (81 k-points) on 4 vCPUs (AMD EPYC).", "Our DFT code, HSE06 single point with band energies, 2 runs (4 atoms, 100 k-points): 11 s (bands at 1 k-point) and 26 s (bands at 3 k-points) on 16 vCPUs (AMD EPYC).", "Our DFT code, HSE06 single point, 3 runs (cell with vacuum): from 1.7 min (16 atoms, 8 k-points) to 7.6 min (28 atoms, 4 k-points) on 16 vCPUs (AMD EPYC), summing to 14 min.", "Together these used 6.3 vCPU-hours.", "These runs were for 3 cuts of its faces together."]}}